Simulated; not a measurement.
{"formula": "YTi2Co9", "space_group": "R-3m", "property": "magnetocrystalline anisotropy and orbital moments", "method": {"name": "r²SCAN with spin–orbit coupling, by second variation with a local stand-in for r²SCAN's exchange–correlation kernel in the spins' response", "program": "dft", "known_error": "On 20 ferromagnetic metals in our tests, given their measured structures and orders, it had the measured easy direction for 15 and the anisotropy constant within a factor of two for 10, but another order can reverse its sign."}, "notes": ["Orbital moments are means over a site's atoms, within atomic spheres, in second variation, and positive where parallel to the atom's spin.", "The anisotropy field is 2K/M, the magnetic hardness is √(K/μ₀M²), and the bound on the energy product is for a coercivity as large as that field.", "The finest k-mesh has 2,048 points, with 94 empty bands and a smearing of 0.1 eV.", "The anisotropy is for 0 K, and includes the dipolar energy. We haven't tested the orbital moments against measurements.", "The remaining notes are on the crystal's structure and ground state.", "r²SCAN puts the magnetic metals Cr, Fe and Co too low in energy beside many of their compounds, so one that has been made can seem unstable, most of all where that element is among its competing phases.", "r²SCAN can give a metal moments that are too large, or that the real one lacks, and can choose the wrong order."], "caution": "Some of these results are doubtful; see the notes after them.", "values": {"anisotropy_constant_MJ_per_m3": 2.03, "anisotropy_energy_meV_per_magnetic_atom": 0.18, "easy_axis": "c", "direction_is_clear_of_the_k_point_error": true, "anisotropy_field_T": 6.0, "magnetic_hardness_parameter": 1.89, "bound_on_the_energy_product_kJ_per_m3": 143, "spin_magnetisation_T": 0.85, "orbital_moments_μB": {"spins along c": {"Y": -0.02, "Ti": -0.027, "Co1": 0.083, "Co2": 0.129, "Co3": 0.075}, "spins along a": {"Y": -0.01, "Ti": -0.032, "Co1": 0.072, "Co2": 0.08, "Co3": 0.077}}}, "structure": {"cell": {"a": 4.821, "c": 23.21}, "sites": [["Y", "3a", 0, 0, 0], ["Ti", "6c", 0, 0, 0.1433], ["Co", "3b", 0, 0, 0.5], ["Co", "6c", 0, 0, 0.3356], ["Co", "18h", 0.163, 0.837, 0.247]], "relaxed_in": "r²SCAN", "starting_structure": "a calculated one from the Alexandria database"}, "ground_state": {"method": "r²SCAN", "program": "dft", "energy_above_hull_meV_per_atom": 49, "magnetic_order": "ferrimagnetic"}, "notes_on_the_results": {"notes": ["In the calculated order, spins are parallel out to 2.47 Å, and opposed in all of the Co3–Ti pairs at 2.75 Å and in all at 2.76 Å. An element's sites are numbered as they come in the structure. The real crystal's pattern can be another.", "Spin–orbit coupling is added to the collinear state by second variation. In r²SCAN the spin moments within atomic spheres are Y −0.22, Ti −0.90, Co1 1.74, Co2 1.78, Co3 1.68 μB. The magnetic atoms are taken to be those of Ti, Co1, Co2 and Co3.", "The easy axis is c. Spins at right angles to it, along a, cost 0.180 meV per magnetic atom more, so K = 2.03 MJ/m³, to within about 0.01 from the k-points and their smearing.", "In meV per magnetic atom, the energy along a less that along c is made of +0.171 from spin–orbit coupling in second variation and +0.008 from the dipolar fields of every atom's moment (without a sample's shape). Half the change in each element's spin–orbit energy is Y +0.018, Ti −0.007, Co +0.157. That splits what two elements cause together equally between them, and would add up to the first part if second order were exact.", "The DFT code's own check of how the spins respond is poor here, so second variation may be far off a self-consistent result."]}, "run_times": {"this_property": ["r²SCAN single point with force-theorem magnetic anisotropy, 2 runs (12 atoms, 256 k-points, spin-polarised): 41 s and 3.1 min (2,048-point k-mesh for the non-self-consistent bands) on 16 vCPUs.", "pymatgen, Ewald sums of magnetic dipoles: 1 s on 4 vCPUs (AMD EPYC).", "Together these used 61 vCPU-minutes."]}}